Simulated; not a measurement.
{"formula": "IrO2", "space_group": "Pa-3", "property": "phonon-limited electrical resistivity", "method": {"name": "An attempt at harmonic phonons and their coupling to each spin's electrons by linear response in PBEsol, without spin–orbit coupling", "program": "dft", "known_error": "It leaves out magnons and disorder of the spins, and in our tests it gave 0.24 to 0.79 times the measured resistivities of seven magnets that are ordered at 300 K, and Fe's current a polarisation of 21%, against 77% measured in a film (arXiv:2412.20531)."}, "notes": ["It's in PBEsol since the DFT code's linear response in r²SCAN doesn't take magnets.", "The remaining notes are on the crystal's structure and ground state.", "A real form can lie above another if it is made at high pressure or temperature. DFT can also misrank two forms, as r²SCAN puts rutile above anatase, and hcp Co above bcc.", "Without a U, r²SCAN can turn an insulating oxide or halide with moments into a metal.", "r²SCAN can give a metal moments that are too large, or that the real one lacks, and can choose the wrong order."], "caution": "The crystal's structure or ground state is in some doubt; see the notes after the results.", "structure": {"cell": {"a": 4.884}, "sites": [["Ir", "4a", 0, 0, 0], ["O", "8c", 0.3494, 0.3494, 0.3494]], "relaxed_in": "r²SCAN", "starting_structure": "a calculated one from the Materials Project"}, "values": {"resistivity_300K_microohm_cm": null}, "ground_state": {"method": "r²SCAN", "program": "dft", "energy_above_hull_meV_per_atom": 82, "magnetic_order": "ferromagnetic"}, "notes_on_the_results": {"notes": ["No value is given. PBEsol loses its moments, so the response would be of another state than the ground state's. Either state may be the real one.", "The remaining notes are on the crystal's structure and ground state.", "The crystal lies 82 meV per atom above another structure of this formula, a measured one (COD 2101854) in space group P4_2/mnm.", "Spin–orbit coupling takes the ground state's density of states at the Fermi level from 0.48 to 0.60 per eV per atom."]}, "run_times": {"this_property": ["PBEsol single point, 3 runs (12 atoms): from 4 s (5×5×5 k-mesh, spin-polarised) to 26 s (686 k-points, spin-polarised) on 4 vCPUs (Intel Xeon), summing to 36 s.", "PBEsol relaxation (12 atoms, 432 k-points, 6 steps): 12 s on 4 vCPUs (Intel Xeon Platinum 8488C).", "Together these used 3.2 vCPU-minutes."]}}